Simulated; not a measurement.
{"formula": "Co4Pt5", "space_group": "I4/mmm", "property": "phonon-limited electrical resistivity", "method": {"name": "Harmonic phonons and their coupling to each spin's electrons by linear response in PBEsol, without spin–orbit coupling, and then the Boltzmann equation with the spins held in the ground state's order, whose result our own script scales to the converged plasma energies", "program": "dft", "known_error": "It leaves out magnons and disorder of the spins, and in our tests it gave 0.24 to 0.79 times the measured resistivities of seven magnets that are ordered at 300 K, and Fe's current a polarisation of 21%, against 77% measured in a film (arXiv:2412.20531)."}, "notes": ["Its metals are perfectly ordered here, and a real alloy of them may not be. The resistivity is the ordered model's. Scattering by disorder is left out, and can far outweigh the phonons', so the disordered alloy's may be many times higher.", "The mesh of phonons stands for a supercell 11 Å wide.", "The resistivity that is given without an axis is the inverse of the conductivity's mean over directions, any mean free path is a mean too, and each plasma energy a root mean square.", "The current is shared between the spins by Ziman's formula, as if only phonons scattered, and no collision flipped a spin.", "Magnons and disorder of the spins are left out. They add to the resistivity and mix the two spins' currents, the more so the nearer the ordering temperature is, which isn't calculated here. Spin–orbit coupling, which mixes the spins, is left out too, and may matter with Pt.", "A magnet's phonons are interpolated plainly, with no correction from the mesh for the Fermi surface, which can put λ a fifth or more off.", "These numbers are for spins that are held in order, which can itself make directions differ. If the real crystal orders only below 300 K, or not at all, then at 300 K its current isn't polarised, and any disordered moments may scatter more than the phonons do.", "It's in PBEsol since we don't run r²SCAN's linear response on magnets.", "The remaining notes are on the crystal's structure and ground state.", "r²SCAN puts the magnetic metals Cr, Fe and Co too low in energy beside many of their compounds, so one that has been made can seem unstable, most of all where that element is among its competing phases.", "r²SCAN can give a metal moments that are too large, or that the real one lacks, and can choose the wrong order."], "caution": "Some of these results are doubtful; see the notes after them.", "structure": {"cell": {"a": 7.987, "c": 3.822}, "sites": [["Co", "8i", 0.3517, 0, 0], ["Pt", "2a", 0, 0, 0], ["Pt", "8h", 0.3294, 0.3294, 0]], "relaxed_in": "r²SCAN", "starting_structure": "a calculated one from the Alexandria database"}, "values": {"resistivity_300K_microohm_cm": 7.6, "resistivity_by_axis_300K_microohm_cm": {"a": 8.4, "c": 6.3}, "current_weighted_mean_free_path_300K_nm": 22, "currents_spin_polarisation_towards_the_majority_percent": 85, "largest_size_of_that_polarisation_along_any_direction_percent": 87, "carriers_by_spin": {"majority": {"plasma_energy_eV": 4.5, "states_at_fermi_level_per_eV_per_atom": 0.21, "electron_phonon_coupling_lambda": 0.16, "transport_electron_phonon_coupling": 0.15}, "minority": {"plasma_energy_eV": 2.6, "states_at_fermi_level_per_eV_per_atom": 0.71, "electron_phonon_coupling_lambda": 0.64, "transport_electron_phonon_coupling": 0.62}}}, "ground_state": {"method": "r²SCAN", "program": "dft", "energy_above_hull_meV_per_atom": 48, "magnetic_order": "ferromagnetic"}, "notes_on_the_results": {"notes": ["The values aren't for the structure given, but for the one to which it relaxes again in PBEsol, where its volume is 2.4% smaller. The moments within its atoms' spheres are 12% below the ground state's, and its net moment is 8.51 μB per formula unit, against the ground state's 9.46.", "Any mean free path isn't scaled to the converged plasma energies, and its convergence wasn't checked. With an eighth of the points on the mesh for the Fermi surface, the resistivity differs by up to 3%. For any spin that carries much of the current, the full mesh's density of states is within 3% of the converged one. The phonons' own mesh wasn't refined. The phonons were calculated directly at none of the wavevectors that would double the primitive cell, so an instability there could be missed.", "The remaining notes are on the crystal's structure and ground state.", "Another structure of this formula, one from Alexandria in space group I4/mmm too but with its atoms arranged differently, lies 9 meV per atom below the crystal."]}, "run_times": {"this_property": ["PBEsol single point, 2 runs (9 atoms, spin-polarised): 8 s (81 k-points) and 24 s (1,029 k-points) on 4 vCPUs.", "PBEsol relaxation (9 atoms, 320 k-points, spin-polarised, 6 steps): 18 s on 4 vCPUs (AMD EPYC).", "PBEsol DFPT electron–phonon coupling with its ground state and Boltzmann resistivity (9 atoms, 9×9×9 k-mesh, 3×3×3 q-mesh, 22×22×22 fine k- and q-mesh, spin-polarised): 71 min on 60 vCPUs (AMD EPYC).", "Together these used 71 vCPU-hours."]}}